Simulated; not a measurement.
{"formula": "Ir2AuIn4", "space_group": "R-3m", "property": "orbital make-up of the electronic states", "method": {"name": "r²SCAN, with Löwdin's projections of the states", "program": "our DFT code", "known_error": "In our tests on 61 crystals, our DFT code and VASP agreed within 0.05 eV on a centre and 1 point on a share nine times in ten, but another choice of orbitals often changes a share by 10 to 60% of itself, and typically moves a centre by 0.1 eV, or by 0.3 for an early metal's d and 0.7 for a metal's p."}, "notes": ["Our DFT code projects the states on free atoms' orbitals, made orthogonal by Löwdin's method, and our own script averages over energy, so counts and shares are approximate.", "A shell's centre is the mean energy of the middle 80% of its filled states, over all its element's atoms, and its marks are the means around their 10% and 90% points. Its count includes its share of the bonds, so a formally empty shell has one too.", "Energies are from the Fermi level, and states are counted down to −12 eV, or −17 for In 5s and In 5p. A shell may have gaps between its marks, so its centre is a mean and needn't be a level. Weight in a distant band can pull a mark far out, and the centre too.", "Densities of states are of both spins, and are converged to about 5%, except beside narrow peaks and in dips. Those at the Fermi level are averaged over about 0.1 eV, so beside a steep edge they take in its tail.", "The rest of the states lies in shells that aren't named, such as most elements' outer s, or in no orbital, as between the atoms. Most metals' empty p shells aren't projected on, so their neighbours' counts and shares take in part of that weight.", "These states are calculated without spin–orbit coupling, which would split Au 5d, In 5p and Ir 5d."], "structure": {"cell": {"a": 4.283, "c": 28.35}, "sites": [["Ir", "6c", 0, 0, 0.0969], ["Au", "3a", 0, 0, 0], ["In", "6c", 0, 0, 0.1963], ["In", "6c", 0, 0, 0.39]], "relaxed_in": "r²SCAN", "starting_structure": "a calculated one from the Alexandria database"}, "values": {"filled_shells": {"Ir 5d": {"electrons_per_atom": 8.2, "centre_eV": -2.25, "lower_mark_eV": -4.4, "upper_mark_eV": -1.1}, "Au 5d": {"electrons_per_atom": 9.6, "centre_eV": -4.62, "lower_mark_eV": -5.7, "upper_mark_eV": -2.9}, "In 5s": {"electrons_per_atom": 1.2, "centre_eV": -5.69, "lower_mark_eV": -8.4, "upper_mark_eV": -1.6}, "In 5p": {"electrons_per_atom": 1.8, "centre_eV": -3.6, "lower_mark_eV": -7.4, "upper_mark_eV": -0.7}}, "states_at_the_fermi_level_per_eV_per_atom": 0.44, "mean_states_per_eV_per_atom_in_ranges_from_the_fermi_level": {"−1.5 to 0 eV": 0.58, "−0.3 to 0 eV": 0.43, "0 to 0.3 eV": 0.43, "0 to 1.5 eV": 0.4}, "shares_at_the_fermi_level_percent": {"In 5p": 48, "Ir 5d": 34, "In 5s": 9, "Au 5d": 2, "the rest": 7}, "states_at_the_fermi_level_per_eV_per_atom_of_its_element": {"Ir 5d": 0.52, "Au 5d": 0.067, "In 5s": 0.067, "In 5p": 0.37}}, "ground_state": {"method": "r²SCAN", "program": "our DFT code", "energy_above_hull_meV_per_atom": 61, "magnetic_order": "none"}, "notes_on_the_results": {"notes": ["Within 1.5 eV of the Fermi level the density of states, per eV and atom and averaged over about 0.1 eV, is highest (1.75) at the lower end of that range. Within 1.5 eV of the Fermi level it is lowest (0.29) at the upper end of that range."]}, "run_times": {"this_property": ["Our DFT code, r²SCAN single point with density of states (7 atoms, 10×10×10 k-mesh, 18×18×18 k-mesh for the density of states): 24 s on 16 vCPUs (AMD EPYC)."]}}